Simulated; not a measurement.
{"formula": "Rb2CrBr6", "space_group": "Fm-3m", "property": "orbital make-up of the electronic states", "method": {"name": "r²SCAN+U+rVV10 (U = 1 eV on Cr), with Löwdin's projections of the states", "program": "our DFT code", "known_error": "In our tests on eleven compounds of Cr to Ni, VASP's U, which acts on other orbitals than our DFT code's, gave the d states 1 to 9 points more of the valence edge, in one made the lowest empty state another band's, and moved the d states' centre up by up to 0.4 eV and the anion's p down by up to 0.6 in the five where those were compared, while another choice of orbitals often changes a share by 10 to 60% of itself."}, "notes": ["Our DFT code projects the states on free atoms' orbitals, made orthogonal by Löwdin's method, and our own script averages over energy, so counts and shares are approximate.", "A shell's centre is the mean energy of the middle 80% of its filled states, over all its element's atoms, and its marks are the means around their 10% and 90% points. Its count includes its share of the bonds, so a formally empty shell has one too.", "Energies are from the Fermi level, and states are counted down to −17 eV. A shell may have gaps between its marks, so its centre is a mean and needn't be a level. Weight in a distant band can pull a mark far out, and the centre too.", "The U lowers the filled states of the shell that it acts on and raises the empty ones, so these figures depend on its size.", "Densities of states are of both spins, and are converged to about 5%, except beside narrow peaks and in dips. Those at the Fermi level are averaged over about 0.1 eV, so beside a steep edge they take in its tail.", "The empty d shell of Rb isn't projected on, though those of Ca, Sr and Ba are. So the other atoms' figures take in part of that weight, and can read up to about a fifth higher than they would beside one of those three.", "The rest of the states lies in shells that aren't named, such as most elements' outer s, or in no orbital, as between the atoms. Most metals' empty p shells aren't projected on, so their neighbours' counts and shares take in part of that weight.", "These states are calculated without spin–orbit coupling, which would split Br 4p and Rb 4p.", "The remaining notes are on the crystal's structure and ground state.", "r²SCAN+U+rVV10 can choose the wrong magnetic order, or give one to a crystal that really has none."], "caution": "The crystal's structure or ground state is in some doubt; see the notes after the results.", "values": {"filled_shells": {"Rb 4p": {"electrons_per_atom": 6.0, "centre_eV": -9.13, "lower_mark_eV": -9.2, "upper_mark_eV": -9.1}, "Cr 3d": {"electrons_per_atom": 4.6, "centre_eV": -1.82, "lower_mark_eV": -3.6, "upper_mark_eV": -0.3}, "Br 4p": {"electrons_per_atom": 5.4, "centre_eV": -1.41, "lower_mark_eV": -2.9, "upper_mark_eV": -0.2}}, "states_at_the_fermi_level_per_eV_per_atom": 0.85, "mean_states_per_eV_per_atom_in_ranges_from_the_fermi_level": {"−1.5 to 0 eV": 1.48, "−0.3 to 0 eV": 2.01, "0 to 0.3 eV": 0.37, "0 to 1.5 eV": 0.074}, "shares_at_the_fermi_level_percent": {"Br 4p": 97, "Cr 3d": 3, "the rest": 1}, "states_at_the_fermi_level_per_eV_per_atom_of_its_element": {"Cr 3d": 0.19, "Br 4p": 1.23}}, "structure": {"cell": {"a": 10.29}, "sites": [["Rb", "8c", 0.25, 0.25, 0.25], ["Cr", "4a", 0, 0, 0], ["Br", "24e", 0.2429, 0, 0]], "relaxed_in": "r²SCAN+U+rVV10 (U = 1 eV on Cr)", "starting_structure": "a calculated one from the Alexandria database"}, "ground_state": {"method": "r²SCAN+U+rVV10", "program": "our DFT code", "energy_above_hull_meV_per_atom": 57, "magnetic_order": "antiferromagnetic", "kind_of_order_is_decided_in_this_method": false}, "notes_on_the_results": {"notes": ["Within 1.5 eV of the Fermi level the density of states, per eV and atom and averaged over about 0.1 eV, is highest (2.34) at −0.20 eV. It stays above half of that from −0.83 to −0.03 eV. Within 1.5 eV of the Fermi level it is lowest (0.000) at +1.35 eV.", "The remaining notes are on the crystal's structure and ground state.", "The magnetic order is undecided, since the lowest states are too close to rank with confidence.", "The electrons with a U may settle in several states, and this is the lowest that a search found in this cell.", "The crystal comes out as a metal with its U, which suits insulators: a U favours moments, and an order of charges or orbitals that would open a gap can be missed."]}, "run_times": {"this_property": ["Our DFT code, r²SCAN+U+rVV10 single point with density of states (18 atoms, 100 k-points, 567-point k-mesh for the density of states, spin-polarised): 58 s on 16 vCPUs (Intel Xeon)."]}}